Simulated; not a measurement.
{"formula": "Ca2Pd3GaAl4", "space_group": "P-4m2", "property": "electric field gradients and quadrupole couplings", "method": {"name": "r²SCAN", "program": "our DFT code", "known_error": "In our tests on 74 crystals, 83 quadrupole couplings of various elements lay typically 10% from the measured ones, and within 25% four times in five, though small ones can be far off."}, "notes": ["The gradients are for atoms at rest. Vzz is the tensor's principal value of largest size. A coupling is the size of eQVzz/h, for the isotope's tabulated quadrupole moment Q (Stone, IAEA, INDC(NDS)-0833, 2021). A site's number counts its element's sites in the structure's order."], "caution": "Some of these results are doubtful; see the notes after them.", "structure": {"cell": {"a": 4.227, "c": 10.665}, "sites": [["Ca", "2g", 0, 0.5, 0.2484], ["Pd", "1a", 0, 0, 0], ["Pd", "2g", 0, 0.5, 0.6299], ["Ga", "1b", 0.5, 0.5, 0], ["Al", "1c", 0.5, 0.5, 0.5], ["Al", "1d", 0, 0, 0.5], ["Al", "2g", 0, 0.5, 0.8641]], "relaxed_in": "r²SCAN", "starting_structure": "a calculated one from the Alexandria database"}, "values": {"sites": {"Ca": {"Vzz_1e21_V_per_m2": 1.39, "asymmetry": 0.38, "isotope": "43Ca", "quadrupole_coupling_size_MHz": 1.37, "highest_NQR_line_MHz": 0.289}, "Pd1": {"Vzz_1e21_V_per_m2": 1.41, "asymmetry": 0.0, "isotope": "105Pd", "quadrupole_coupling_size_MHz": 22.5, "highest_NQR_line_MHz": 6.75}, "Pd2": {"Vzz_1e21_V_per_m2": -2.82, "asymmetry": 0.25, "isotope": "105Pd", "quadrupole_coupling_size_MHz": 45.0, "highest_NQR_line_MHz": 13.3}, "Ga": {"Vzz_1e21_V_per_m2": -4.19, "asymmetry": 0.0, "isotope": "69Ga", "quadrupole_coupling_size_MHz": 17.3, "highest_NQR_line_MHz": 8.65}, "Al1": {"Vzz_1e21_V_per_m2": -0.14, "asymmetry": 0.0, "Vzz_axis": "along c", "isotope": "27Al", "quadrupole_coupling_size_MHz": 0.506, "highest_NQR_line_MHz": 0.152}, "Al2": {"Vzz_1e21_V_per_m2": -0.07, "asymmetry": 0.0, "Vzz_axis": "along c", "isotope": "27Al", "quadrupole_coupling_size_MHz": 0.25, "highest_NQR_line_MHz": 0.075}, "Al3": {"Vzz_1e21_V_per_m2": -0.84, "asymmetry": 0.37, "Vzz_axis": "along c (towards a neighbouring Pd)", "isotope": "27Al", "quadrupole_coupling_size_MHz": 2.98, "highest_NQR_line_MHz": 0.873}}}, "ground_state": {"method": "r²SCAN", "program": "our DFT code", "energy_above_hull_meV_per_atom": 88, "magnetic_order": "none"}, "notes_on_the_results": {"notes": ["At Al1, a coarser mesh of k-points changes the gradient by 8%.", "At Al2, a coarser mesh of k-points changes the gradient by 8%.", "By Löwdin's projections, Al1's p orbital along the axis of Vzz holds 0.80 electrons, and the two across it 0.71 each on average; Al2's p orbital along the axis of Vzz holds 0.78 electrons, and the two across it 0.71 each on average; Al3's p orbital along the axis of Vzz holds 0.76 electrons, and the two across it 0.75 each on average. These counts move charge from anions to cations, so they compare only between sites with like neighbours, and to about 0.03 electron. In our tests an imbalance of under 0.2 electron followed the gradient poorly.", "The gradient at Pd1 and Pd2 is what is left of large parts that cancel. In our repeats of gradients over 0.3 × 10²¹ V/m² that passed our other checks, our DFT code's and VASP's sizes differed by over a quarter at 3 of 36 sites of Pd and 12 of 55 of Pt.", "At Ca, Pd1, Pd2 and Ga, a coarser mesh of k-points may change the gradient by up to a quarter, or by 0.04 × 10²¹ V/m² where it is small."]}, "run_times": {"this_property": ["Our DFT code, r²SCAN single point with electric field gradients (10 atoms, 2,000 k-points): 19 s on 16 vCPUs (AMD EPYC).", "Our DFT code, r²SCAN single point with electric field gradients (10 atoms, 968 k-points): 42 s on 4 vCPUs (AMD EPYC).", "Our DFT code, r²SCAN single point (10 atoms, 432 k-points): 28 s on 4 vCPUs (AMD EPYC).", "Together these used 9.7 vCPU-minutes."]}}